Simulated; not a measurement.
{"formula": "C12H14Cl2O5S", "space_group": "P-1", "property": "electric field gradients and quadrupole couplings", "method": {"name": "r²SCAN+rVV10", "program": "dft", "known_error": "In our tests on 74 crystals, 83 quadrupole couplings of various elements lay typically 10% from the measured ones, and within 25% four times in five, though small ones can be far off."}, "notes": ["The gradients are for atoms at rest. Vzz is the tensor's principal value of largest size. A coupling is the size of eQVzz/h, for the isotope's tabulated quadrupole moment Q (Stone, IAEA, INDC(NDS)-0833, 2021). A site's number counts its element's sites in the structure's order.", "Our tests had no ²H. Where water or a CH₃, NH₃ or NH₄ group turns, a measured coupling is an average, and can be far smaller.", "The remaining notes are on the crystal's structure and ground state.", "In a crystal of molecules, the gap in r²SCAN+rVV10 was typically 35 to 45% narrower than by G₀W₀ in our tests."], "caution": "Some of these results are doubtful; see the notes after them.", "values": {"sites": {"C1": {"Vzz_1e21_V_per_m2": 1.61, "asymmetry": 0.12}, "C2": {"Vzz_1e21_V_per_m2": -0.71, "asymmetry": 0.85}, "C3": {"Vzz_1e21_V_per_m2": 2.52, "asymmetry": 0.33}, "C4": {"Vzz_1e21_V_per_m2": 5.21, "asymmetry": 0.21}, "C5": {"Vzz_1e21_V_per_m2": -3.41, "asymmetry": 0.25}, "C6": {"Vzz_1e21_V_per_m2": 2.42, "asymmetry": 0.34}, "C7": {"Vzz_1e21_V_per_m2": 1.53, "asymmetry": 0.89}, "C8": {"Vzz_1e21_V_per_m2": 2.45, "asymmetry": 0.03}, "C9": {"Vzz_1e21_V_per_m2": -4.67, "asymmetry": 0.68}, "C10": {"Vzz_1e21_V_per_m2": 1.59, "asymmetry": 0.28}, "C11": {"Vzz_1e21_V_per_m2": -3.32, "asymmetry": 0.13}, "C12": {"Vzz_1e21_V_per_m2": 2.15, "asymmetry": 0.15}, "H1": {"Vzz_1e21_V_per_m2": 2.65, "asymmetry": 0.03, "isotope": "2H", "quadrupole_coupling_size_MHz": 0.183, "highest_NQR_line_MHz": 0.139}, "H2": {"Vzz_1e21_V_per_m2": 2.77, "asymmetry": 0.05, "isotope": "2H", "quadrupole_coupling_size_MHz": 0.191, "highest_NQR_line_MHz": 0.146}, "H3": {"Vzz_1e21_V_per_m2": 2.88, "asymmetry": 0.07, "isotope": "2H", "quadrupole_coupling_size_MHz": 0.199, "highest_NQR_line_MHz": 0.153}, "H4": {"Vzz_1e21_V_per_m2": 2.73, "asymmetry": 0.03, "isotope": "2H", "quadrupole_coupling_size_MHz": 0.189, "highest_NQR_line_MHz": 0.143}, "H5": {"Vzz_1e21_V_per_m2": 2.77, "asymmetry": 0.03, "isotope": "2H", "quadrupole_coupling_size_MHz": 0.191, "highest_NQR_line_MHz": 0.145}, "H6": {"Vzz_1e21_V_per_m2": 2.73, "asymmetry": 0.05, "isotope": "2H", "quadrupole_coupling_size_MHz": 0.189, "highest_NQR_line_MHz": 0.144}, "H7": {"Vzz_1e21_V_per_m2": 2.7, "asymmetry": 0.16, "isotope": "2H", "quadrupole_coupling_size_MHz": 0.186, "highest_NQR_line_MHz": 0.147}, "H8": {"Vzz_1e21_V_per_m2": 2.75, "asymmetry": 0.03, "isotope": "2H", "quadrupole_coupling_size_MHz": 0.19, "highest_NQR_line_MHz": 0.144}, "H9": {"Vzz_1e21_V_per_m2": 3.36, "asymmetry": 0.16, "isotope": "2H", "quadrupole_coupling_size_MHz": 0.232, "highest_NQR_line_MHz": 0.183}, "H10": {"Vzz_1e21_V_per_m2": 2.65, "asymmetry": 0.03, "isotope": "2H", "quadrupole_coupling_size_MHz": 0.183, "highest_NQR_line_MHz": 0.139}, "H11": {"Vzz_1e21_V_per_m2": 2.78, "asymmetry": 0.09, "isotope": "2H", "quadrupole_coupling_size_MHz": 0.192, "highest_NQR_line_MHz": 0.148}, "H12": {"Vzz_1e21_V_per_m2": 2.74, "asymmetry": 0.03, "isotope": "2H", "quadrupole_coupling_size_MHz": 0.189, "highest_NQR_line_MHz": 0.144}, "H13": {"Vzz_1e21_V_per_m2": 2.81, "asymmetry": 0.18, "isotope": "2H", "quadrupole_coupling_size_MHz": 0.194, "highest_NQR_line_MHz": 0.154}, "H14": {"Vzz_1e21_V_per_m2": 2.73, "asymmetry": 0.04, "isotope": "2H", "quadrupole_coupling_size_MHz": 0.189, "highest_NQR_line_MHz": 0.144}, "O1": {"Vzz_1e21_V_per_m2": 14.4, "asymmetry": 0.55, "isotope": "17O", "quadrupole_coupling_size_MHz": 8.92, "highest_NQR_line_MHz": 2.54}, "O2": {"Vzz_1e21_V_per_m2": -15.1, "asymmetry": 0.03, "isotope": "17O", "quadrupole_coupling_size_MHz": 9.37, "highest_NQR_line_MHz": 2.81}, "O3": {"Vzz_1e21_V_per_m2": 16.8, "asymmetry": 0.9, "isotope": "17O", "quadrupole_coupling_size_MHz": 10.4, "highest_NQR_line_MHz": 2.79}, "O4": {"Vzz_1e21_V_per_m2": 16.9, "asymmetry": 0.07, "isotope": "17O", "quadrupole_coupling_size_MHz": 10.4, "highest_NQR_line_MHz": 3.13}, "O5": {"Vzz_1e21_V_per_m2": 14.7, "asymmetry": 0.61, "isotope": "17O", "quadrupole_coupling_size_MHz": 9.09, "highest_NQR_line_MHz": 2.57}, "S": {"Vzz_1e21_V_per_m2": -20.5, "asymmetry": 0.4, "isotope": "33S", "quadrupole_coupling_size_MHz": 34.4, "highest_NQR_line_MHz": 17.7}, "Cl1": {"Vzz_1e21_V_per_m2": 35.7, "asymmetry": 0.02, "Vzz_axis": "towards a neighbouring C", "isotope": "35Cl", "quadrupole_coupling_size_MHz": 70.4, "highest_NQR_line_MHz": 35.2}, "Cl2": {"Vzz_1e21_V_per_m2": 36.4, "asymmetry": 0.04, "Vzz_axis": "towards a neighbouring C", "isotope": "35Cl", "quadrupole_coupling_size_MHz": 71.8, "highest_NQR_line_MHz": 35.9}}}, "structure": {"cell": {"a": 7.981, "b": 8.833, "c": 11.183, "alpha": 106.33, "beta": 103.83, "gamma": 103.99}, "sites": [["C", "2i", 0.0058, 0.219, 0.0988], ["C", "2i", 0.0154, 0.0846, 0.7502], ["C", "2i", 0.0239, 0.8328, 0.0361], ["C", "2i", 0.1109, 0.1516, 0.8974], ["C", "2i", 0.1462, 0.7769, 0.8612], ["C", "2i", 0.1885, 0.9406, 0.2703], ["C", "2i", 0.1948, 0.881, 0.131], ["C", "2i", 0.2097, 0.3977, 0.5413], ["C", "2i", 0.2637, 0.8406, 0.3497], ["C", "2i", 0.3187, 0.8185, 0.9545], ["C", "2i", 0.3446, 0.8701, 0.0893], ["C", "2i", 0.4311, 0.4532, 0.7859], ["H", "2i", 0.0334, 0.9652, 0.7052], ["H", "2i", 0.0762, 0.1714, 0.7071], ["H", "2i", 0.1391, 0.2495, 0.1701], ["H", "2i", 0.1107, 0.4194, 0.5909], ["H", "2i", 0.1875, 0.4339, 0.455], ["H", "2i", 0.2037, 0.2673, 0.5107], ["H", "2i", 0.2416, 0.7297, 0.7171], ["H", "2i", 0.3116, 0.4656, 0.8139], ["H", "2i", 0.3992, 0.1492, 0.3184], ["H", "2i", 0.4087, 0.8647, 0.3646], ["H", "2i", 0.4344, 0.8134, 0.9209], ["H", "2i", 0.4277, 0.3235, 0.7552], ["H", "2i", 0.4044, 0.1199, 0.8657], ["H", "2i", 0.4433, 0.4678, 0.1328], ["O", "2i", 0.1243, 0.7348, 0.7318], ["O", "2i", 0.2763, 0.1897, 0.9515], ["O", "2i", 0.2902, 0.1112, 0.3426], ["O", "2i", 0.4285, 0.7013, 0.6978], ["O", "2i", 0.4909, 0.0901, 0.82], ["S", "2i", 0.4349, 0.5238, 0.6508], ["Cl", "2i", 0.1508, 0.6201, 0.2648], ["Cl", "2i", 0.2418, 0.9023, 0.5101]], "relaxed_in": "r²SCAN+rVV10", "starting_structure": "a measured one from the Crystallography Open Database"}, "ground_state": {"method": "r²SCAN+rVV10", "program": "dft", "energy_above_hull_meV_per_atom": 225, "magnetic_order": "none"}, "notes_on_the_results": {"notes": ["By Löwdin's projections, Cl1's p orbital along the axis of Vzz holds 1.27 electrons, and the two across it 1.95 each on average; Cl2's p orbital along the axis of Vzz holds 1.27 electrons, and the two across it 1.95 each on average. These counts move charge from anions to cations, so they compare only between sites with like neighbours, and to about 0.03 electron. In our tests such counts followed large changes of a gradient, but not always those of about 10%.", "Where the asymmetry is near 1, Vzz's sign and axis say little.", "The remaining notes are on the crystal's structure and ground state.", "Its volume ends 7% smaller than in the measured structure from which it began. The calculation leaves out thermal and zero-point expansion."]}, "run_times": {"this_property": ["r²SCAN+rVV10 single point with electric field gradients (68 atoms, 60 k-points): 32 s on 16 vCPUs (Intel Xeon).", "r²SCAN+rVV10 single point (68 atoms, 60 k-points): 62 s on 16 vCPUs (Intel Xeon).", "Together these used 25 vCPU-minutes."]}}